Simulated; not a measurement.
{"material": "amorphous SiO₂/largely crystalline HfO₂ with an oxide layer of 50% Be and 50% Ti", "family": "dipole layers between amorphous silica and largely crystalline hafnia", "design": {"dopant": "Ti", "codopant": "Be", "share": 50}, "added_cations_1e14_per_cm2": {"Be": 3.63, "Ti": 3.63}, "method": "Learned potentials made this structure. NEP89 quenched the two films, and PET-MAD relaxed them, and then, with every mass set to 25 u, melted the middle of the stack at 5000 K, held it at 3200 K for 4.5 ps, cooled it to 1400 K in 9 ps and then to 100 K, and relaxed it. r²SCAN at 500 eV (PAW, Γ point, dipole correction) then relaxed it for up to 12 steps, towards 0.12 eV/Å. Atoms tagged 0 stayed where the potentials put them, and those tagged 2 moved as one body. The undoped stacks' and crystalline oxides' values were calculated beforehand in the DFT code, with the same PAW files. A threshold shift is the vacuum step of a blank, which is the same stack with a layer of HfO₂, less this stack's.", "check_against_measurements": "This method missed its check: for six elements, differences between mean shifts were 0.32 V off, where 0.25 was allowed and predicting no change gives 0.44. That supports a large change's direction, and not its size. The other quantities are unchecked. No measured shift was compared for Be. Measured with Ti alone, in other stacks: about +0.25 V for 1 nm of its oxide (Maeng et al., Applied Physics Letters 96, 082905, 2010).", "limits": "There is no silicon channel, gate metal or fixed charge, and the layer was put at the interface by hand. The potentials have no explicit long-range electrostatics. PET-MAD's energies favour large dipoles more than r²SCAN's do, so it probably exaggerates differences between layers. The slab's free faces can set its gap. The melt's height is fixed by an assumed volume for each oxide, which the added thickness mostly repeats.", "note": "This is one small glass. Its step scatters from glass to glass by 0.6 to 1.2 V, depending on the layer, so only the mean of many is a prediction. A state's shares are as the DFT code divides it among the atoms, and another division would give other shares.", "zero_of_the_shifts": "The blank only adds HfO₂ to HfO₂, which should shift nothing, yet its vacuum step lies 0.26 ± 0.05 V from that of the stack with no layer, for an unknown cause. So the zero of these shifts is unsure by about that much, and those from the blank were mostly more negative than the measured ones.", "threshold_shift_of_all_cells_V": {"mean": 0.081, "standard_error": 0.068, "cells": 128, "mean_from_the_stack_with_no_layer": 0.345}, "r2SCAN": {"vacuum_step_hafnia_less_silica_eV": 0.087, "slab_gap_eV": 3.283, "highest_filled_state_shares": {"O": 0.95, "Si": 0.0, "Hf": 0.04, "Be": 0.0, "Ti": 0.0}, "lowest_empty_state_shares": {"O": 0.21, "Si": 0.0, "Hf": 0.03, "Be": 0.01, "Ti": 0.75}, "threshold_shift_V": -1.878, "largest_force_left_eV_per_angstrom": 0.115, "dopants": {"Be": {"effective_coordination_number": 3.07, "oxygen_bond_angstrom": 1.561, "share_of_its_oxygens_on_Si": 0.67, "share_of_its_oxygens_on_Hf": 0.42}, "Ti": {"effective_coordination_number": 4.37, "oxygen_bond_angstrom": 1.857, "share_of_its_oxygens_on_Si": 0.29, "share_of_its_oxygens_on_Hf": 0.59}}, "Si_O_Si_bridges": 40, "oxygens_on_one_Si": 15, "O_O_bonds": 0}, "structure_from_the_learned_potentials": {"cell_angstrom": [10.5, 10.5, 28.0], "elements": "O O Si O Si O Si O O O O Si O Si O O Si O O O O O O Si O O O O Si O O O Si Si Si O O Si O O Si O Si O O Si Si O O Si O Si Si O Si Si O O O O O O O O O O O Si O O Si Si Hf O O Hf O Hf Hf O O O O O O Hf O Hf O O O O O Hf Hf O Hf Hf O O Hf Hf O O Hf Hf Hf O O Hf O Hf O O O O O O Hf Hf O O O Hf O Hf O O O O O O O O O O O O Hf O O O Hf Hf Be Be O Ti Ti O O O O O O O Ti O Be Ti O O Be O", "tags": "11100011000100101010111111001111011110100100110001010000101110011011010122222211221222221121222212211121121121211122221212121121112111112112112111111111111111111111", "positions_angstrom": [[5.253, 1.594, 11.967], [2.928, 8.568, 11.096], [0.068, 5.267, 11.705], [10.055, 2.446, 8.915], [4.059, 4.326, 5.965], [10.076, 6.903, 7.757], [4.689, 0.493, 13.023], [7.823, 5.822, 14.77], [9.13, 8.247, 5.879], [6.52, 6.773, 7.72], [8.006, 0.011, 5.811], [4.388, 9.255, 10.686], [5.602, 4.932, 5.9], [1.937, 6.441, 5.658], [1.456, 7.214, 9.58], [5.473, 0.71, 6.548], [6.174, 2.905, 12.016], [7.048, 4.171, 7.952], [5.072, 4.126, 12.132], [9.766, 10.467, 7.664], [9.237, 0.372, 10.152], [5.324, 8.29, 9.735], [4.064, 0.204, 9.965], [3.649, 1.642, 9.334], [7.135, 2.826, 13.287], [0.629, 3.839, 11.101], [3.003, 5.303, 5.119], [2.064, 6.485, 7.283], [6.932, 7.105, 15.272], [0.462, 0.718, 12.21], [1.199, 4.313, 8.574], [0.92, 3.948, 15.914], [3.913, 1.186, 6.392], [1.505, 7.799, 11.097], [6.217, 3.767, 9.338], [4.997, 9.615, 12.168], [9.582, 5.858, 10.597], [9.46, 9.825, 6.174], [7.001, 3.069, 10.59], [7.665, 1.368, 8.005], [1.809, 9.397, 5.915], [7.935, 7.773, 9.829], [6.841, 5.403, 6.897], [6.835, 9.361, 7.924], [0.267, 8.842, 11.2], [0.855, 3.125, 9.677], [6.793, 7.977, 8.779], [0.389, 10.054, 5.39], [3.007, 0.001, 5.682], [8.484, 8.511, 13.415], [3.948, 2.685, 5.673], [2.57, 5.105, 8.533], [1.074, 7.456, 8.118], [0.328, 6.162, 5.352], [9.141, 1.09, 8.68], [9.542, 6.713, 6.23], [3.072, 0.749, 13.081], [3.537, 4.511, 7.446], [4.866, 2.772, 9.19], [8.456, 7.128, 12.535], [1.281, 6.439, 11.944], [3.166, 1.264, 7.837], [1.465, 8.93, 7.478], [2.24, 2.258, 9.917], [3.215, 5.433, 9.923], [2.218, 7.992, 5.153], [7.094, 8.422, 14.321], [9.902, 10.212, 11.476], [8.254, 5.712, 6.117], [1.113, 10.13, 14.511], [6.946, 0.243, 7.054], [1.513, 0.8, 13.479], [9.845, 8.774, 22.443], [2.841, 2.277, 20.874], [8.09, 4.681, 22.87], [8.094, 0.867, 21.355], [9.84, 2.279, 20.872], [4.592, 0.867, 21.358], [7.097, 2.049, 15.104], [8.3, 1.144, 19.208], [2.842, 7.525, 20.858], [1.093, 9.919, 22.875], [5.553, 8.966, 17.593], [8.096, 9.923, 22.876], [9.844, 4.998, 21.055], [6.344, 8.776, 22.447], [6.342, 10.252, 21.066], [1.095, 6.113, 21.338], [7.614, 7.175, 16.759], [2.797, 8.679, 17.041], [4.59, 9.923, 22.881], [9.673, 8.599, 14.489], [9.848, 7.525, 20.855], [2.844, 3.53, 22.456], [6.343, 3.534, 22.451], [8.091, 2.237, 22.827], [2.86, 1.976, 18.646], [9.842, 3.532, 22.454], [9.845, 10.252, 21.059], [6.283, 1.103, 16.872], [4.63, 10.241, 16.406], [7.788, 4.937, 16.929], [4.594, 2.235, 22.831], [10.075, 1.802, 17.315], [6.386, 7.466, 18.6], [1.093, 0.866, 21.354], [9.704, 2.967, 18.881], [1.114, 6.19, 19.244], [1.093, 7.477, 22.814], [9.817, 7.235, 18.663], [1.094, 4.675, 22.871], [4.534, 4.618, 16.661], [10.385, 9.742, 16.595], [4.51, 6.91, 19.243], [6.343, 4.999, 21.05], [8.096, 7.483, 22.809], [6.338, 2.278, 20.871], [2.845, 4.996, 21.057], [2.65, 7.474, 18.666], [8.094, 6.116, 21.336], [2.884, 5.75, 17.386], [4.595, 4.68, 22.872], [6.03, 5.612, 17.708], [2.843, 8.774, 22.446], [1.048, 1.008, 19.271], [1.308, 8.387, 15.746], [1.089, 2.232, 22.828], [6.296, 3.704, 16.017], [3.471, 3.802, 15.252], [4.162, 9.202, 14.73], [6.345, 7.528, 20.857], [8.629, 9.782, 12.41], [4.505, 3.262, 18.169], [9.724, 4.877, 17.859], [0.457, 6.912, 16.863], [1.337, 3.528, 18.562], [4.597, 7.482, 22.809], [2.41, 7.188, 14.521], [6.283, 2.039, 18.647], [2.843, 10.25, 21.062], [8.07, 6.309, 19.246], [4.61, 0.992, 19.286], [4.594, 6.114, 21.336], [10.015, 10.262, 18.452], [9.916, 10.081, 15.12], [8.725, 5.821, 13.504], [5.334, 6.654, 15.277], [4.093, 7.527, 14.109], [4.619, 5.566, 11.184], [8.694, 3.421, 15.653], [0.787, 8.733, 18.938], [7.736, 3.496, 18.441], [4.573, 6.852, 12.426], [5.467, 0.806, 14.451], [5.87, 5.267, 9.909], [9.043, 0.976, 14.946], [10.135, 2.403, 15.586], [3.17, 0.964, 16.996], [8.613, 6.95, 10.901], [1.14, 5.009, 17.41], [9.889, 4.97, 13.126], [8.604, 8.84, 18.67], [2.076, 3.37, 15.001], [1.219, 2.208, 14.283]]}, "structure_after_r2SCAN": {"cell_angstrom": [10.5, 10.5, 28.0], "elements": "O O Si O Si O Si O O O O Si O Si O O Si O O O O O O Si O O O O Si O O O Si Si Si O O Si O O Si O Si O O Si Si O O Si O Si Si O Si Si O O O O O O O O O O O Si O O Si Si Hf O O Hf O Hf Hf O O O O O O Hf O Hf O O O O O Hf Hf O Hf Hf O O Hf Hf O O Hf Hf Hf O O Hf O Hf O O O O O O Hf Hf O O O Hf O Hf O O O O O O O O O O O O Hf O O O Hf Hf Be Be O Ti Ti O O O O O O O Ti O Be Ti O O Be O", "tags": "11100011000100101010111111001111011110100100110001010000101110011011010122222211221222221121222212211121121121211122221212121121112111112112112111111111111111111111", "positions_angstrom": [[5.284, 1.57, 11.878], [2.949, 8.564, 11.092], [0.097, 5.26, 11.659], [10.055, 2.446, 8.915], [4.059, 4.326, 5.965], [10.076, 6.903, 7.757], [4.732, 0.461, 12.932], [7.802, 5.764, 14.624], [9.13, 8.247, 5.879], [6.52, 6.773, 7.72], [8.006, 0.011, 5.811], [4.407, 9.235, 10.646], [5.602, 4.932, 5.9], [1.937, 6.441, 5.658], [1.5, 7.219, 9.563], [5.473, 0.71, 6.548], [6.224, 2.864, 11.962], [7.048, 4.171, 7.952], [5.134, 4.085, 12.127], [9.766, 10.467, 7.664], [9.216, 0.348, 10.121], [5.326, 8.276, 9.686], [4.066, 0.175, 9.923], [3.659, 1.629, 9.331], [7.217, 2.746, 13.196], [0.681, 3.84, 11.074], [3.003, 5.303, 5.119], [2.064, 6.485, 7.283], [6.956, 7.05, 15.166], [0.492, 0.719, 12.089], [1.198, 4.288, 8.534], [0.973, 3.912, 15.754], [3.913, 1.186, 6.392], [1.524, 7.798, 11.08], [6.216, 3.758, 9.322], [5.078, 9.591, 12.09], [9.626, 5.838, 10.528], [9.46, 9.825, 6.174], [7.037, 3.056, 10.539], [7.665, 1.368, 8.005], [1.809, 9.397, 5.915], [7.957, 7.767, 9.797], [6.841, 5.403, 6.897], [6.835, 9.361, 7.924], [0.274, 8.829, 11.145], [0.87, 3.115, 9.658], [6.793, 7.977, 8.779], [0.389, 10.054, 5.39], [3.007, 0.001, 5.682], [8.498, 8.476, 13.331], [3.948, 2.685, 5.673], [2.559, 5.095, 8.524], [1.074, 7.456, 8.118], [0.328, 6.162, 5.352], [9.141, 1.09, 8.68], [9.542, 6.713, 6.23], [3.113, 0.69, 12.933], [3.537, 4.511, 7.446], [4.878, 2.752, 9.173], [8.476, 7.099, 12.442], [1.296, 6.436, 11.914], [3.166, 1.264, 7.837], [1.465, 8.93, 7.478], [2.254, 2.25, 9.904], [3.2, 5.384, 9.92], [2.218, 7.992, 5.153], [7.105, 8.375, 14.222], [9.909, 10.197, 11.426], [8.254, 5.712, 6.117], [1.143, 10.081, 14.343], [6.946, 0.243, 7.054], [1.559, 0.77, 13.344], [9.91, 8.714, 22.271], [2.906, 2.217, 20.703], [8.155, 4.621, 22.698], [8.159, 0.807, 21.183], [9.904, 2.219, 20.7], [4.657, 0.807, 21.186], [7.17, 1.973, 15.011], [8.37, 1.086, 19.04], [2.907, 7.465, 20.686], [1.158, 9.859, 22.703], [5.625, 8.883, 17.399], [8.161, 9.863, 22.704], [9.908, 4.938, 20.884], [6.409, 8.716, 22.275], [6.407, 10.192, 20.894], [1.16, 6.053, 21.166], [7.689, 7.111, 16.625], [2.87, 8.646, 16.899], [4.655, 9.863, 22.709], [9.7, 8.553, 14.379], [9.913, 7.465, 20.684], [2.909, 3.47, 22.284], [6.408, 3.474, 22.279], [8.156, 2.177, 22.655], [2.92, 1.932, 18.49], [9.906, 3.472, 22.282], [9.91, 10.192, 20.888], [6.352, 1.028, 16.748], [4.683, 10.203, 16.288], [7.852, 4.88, 16.821], [4.659, 2.175, 22.66], [10.143, 1.766, 17.15], [6.453, 7.411, 18.45], [1.158, 0.806, 21.182], [9.8, 2.923, 18.727], [1.184, 6.135, 19.073], [1.158, 7.417, 22.642], [9.879, 7.19, 18.495], [1.158, 4.615, 22.7], [4.599, 4.565, 16.506], [10.447, 9.708, 16.452], [4.574, 6.859, 19.077], [6.408, 4.939, 20.878], [8.161, 7.423, 22.637], [6.403, 2.218, 20.699], [2.91, 4.936, 20.886], [2.719, 7.421, 18.506], [8.159, 6.056, 21.164], [2.948, 5.71, 17.216], [4.66, 4.62, 22.7], [6.083, 5.557, 17.563], [2.908, 8.714, 22.274], [1.096, 0.977, 19.101], [1.368, 8.367, 15.621], [1.154, 2.172, 22.656], [6.359, 3.622, 15.918], [3.528, 3.776, 15.086], [4.186, 9.185, 14.608], [6.41, 7.468, 20.685], [8.634, 9.764, 12.346], [4.55, 3.213, 18.015], [9.804, 4.834, 17.704], [0.537, 6.878, 16.7], [1.413, 3.483, 18.388], [4.662, 7.422, 22.637], [2.447, 7.16, 14.38], [6.341, 2.006, 18.498], [2.908, 10.19, 20.89], [8.137, 6.235, 19.069], [4.675, 0.931, 19.11], [4.658, 6.054, 21.165], [10.061, 10.219, 18.31], [9.972, 10.041, 14.986], [8.732, 5.789, 13.402], [5.354, 6.612, 15.183], [4.133, 7.503, 14.021], [4.61, 5.5, 11.179], [8.752, 3.385, 15.519], [0.843, 8.685, 18.77], [7.817, 3.44, 18.305], [4.654, 6.845, 12.334], [5.51, 0.77, 14.354], [5.855, 5.253, 9.887], [9.103, 0.927, 14.812], [10.192, 2.378, 15.433], [3.211, 0.928, 16.836], [8.648, 6.922, 10.836], [1.208, 4.974, 17.249], [9.909, 4.946, 13.068], [8.66, 8.786, 18.507], [2.133, 3.333, 14.861], [1.297, 2.174, 14.144]]}, "run_times": ["melt and quench of 2 cells with the learned potential PET-MAD, 64 runs (164 atoms): 2,217 to 6,527 s each on 4 vCPUs (AMD EPYC, Intel Xeon).", "r²SCAN relaxation, 128 runs (164 atoms): 104 to 839 s each on 16 vCPUs (AMD EPYC, Intel Xeon).", "HSE06 single point, 4 runs (164 atoms): 380 to 562 s each on 16 vCPUs (AMD EPYC)."]}